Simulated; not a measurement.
{"series": "the O vacancy in a stack of SiO₂ on relaxed Si₀.₅Ge₀.₅(001), by its depth at interface 1, relaxed Si₀.₅Ge₀.₅(001) under SiO₂", "what_changes": "its depth, and with it the local bonds and strain, and the potential of any built-in field, which in a glass is an accident of this small cell", "about": "These values are gathered from the members' own records, and the series may have further members that aren't given here. A pair of members is compared in the methods that have both. The methods disagree on it if two put it in opposite orders, each by more than any stated margin, and it's otherwise too close to tell if one is within that margin. Signs are counted likewise. A percentage is null where the mean size is within the margin. Agreement between methods doesn't show that they're right.", "quantities": [{"quantity": "the formation energy of charge 0, in eV, with atoms exchanged with their elements", "methods_and_checks": ["Plane-wave PAW DFT, with waves that fade out about a cutoff of 510 eV and end at 561, the one k-point (¼, ¼, ¼) and 0.01 eV of Gaussian smearing. The meta-GGA r²SCAN and the screened hybrid HSE06 each relaxed all the atoms, at a fixed lattice. Each cell is a periodic stack of 200 to 350 atoms or so, and a charge's images are corrected for in a model of layered dielectrics. Each charge has the lowest form that a search found near that site with the charge kept at the defect. Where a level lies outside the stack's gap, one of its charges is only metastable, and may lie several eV over a form that gives its carrier to the bands. A layer's band edges are calculated apart, in the same functional on a k-mesh, and lined up by the potential at its inner atoms. They are the bulk material's, and lack a thin layer's confinement, though a monolayer's are those of the lone sheet. A crystal's have r²SCAN's shift from spin–orbit coupling, which nothing else has, and a glass's lie in the tails of its bands. Against 10 measured levels of dangling bonds at Si and SiC under SiO₂, HSE06 was 0.58 eV off on average (28% of the gap). That failed our check, as it did no better between like cases than predicting no change. On Si its +1/0 levels were on average 0.31 eV too low (28%), and its 0/−1 levels 0.13 eV too high (12%). On SiC those of a C adatom over a second-layer C, which may not be the measured centre, were 2.01 eV too high (62%). Against 46 measured levels of main-group defects in bulk crystals, placed in the middle of such stacks' channels, HSE06 gave a value for 43, and was 0.13 eV off on average (7% of the gap). That missed our marks, but beat predicting no change between like cases. Against 24 measured levels of transition metals placed likewise, HSE06 was 0.18 eV off on average (13% of the gap). That passed our check. Against 9 measured levels in insulators, which are less surely assigned, HSE06 gave a value for 7, and was 0.54 eV off on average (8% of the insulator's calculated gap), mostly too low. That missed our marks, but beat predicting no change between like cases. Against 36 measured valence offsets at insulators, HSE06 was 0.73 eV off on average (36% of their size), mostly too low. That missed our marks, but beat predicting no change between like cases. HSE06's isotropic hyperfine couplings were a median of 22% from 9 measured ones. That missed our marks, but beat predicting no change between like cases."], "members": [{"member": "0.0 Å into the amorphous SiO₂ from interface 1, relaxed Si₀.₅Ge₀.₅(001) under SiO₂ (at O143, which was bonded to two Si)", "HSE06": 4.56, "HISS": 4.91, "r²SCAN": 4.73}, {"member": "0.3 Å into the amorphous SiO₂ from interface 1, relaxed Si₀.₅Ge₀.₅(001) under SiO₂ (at O154, which was bonded to two Si)", "HSE06": 4.59, "HISS": 4.98, "r²SCAN": 4.73}, {"member": "1.6 Å into the amorphous SiO₂ from interface 1, relaxed Si₀.₅Ge₀.₅(001) under SiO₂ (at O179, which was bonded to two Si)", "HSE06": 4.61, "HISS": 4.98, "r²SCAN": 4.79}, {"member": "3.1 Å into the amorphous SiO₂ from interface 1, relaxed Si₀.₅Ge₀.₅(001) under SiO₂ (at O190, which was bonded to two Si)", "HSE06": 5.57, "HISS": 6.03, "r²SCAN": 5.74}, {"member": "4.1 Å into the amorphous SiO₂ from interface 1, relaxed Si₀.₅Ge₀.₅(001) under SiO₂ (at O171, which was bonded to two Si)", "note": "A cell of twice the area moves HSE06's energy of charge +2 by +0.15 eV, so the values aren't converged to better than that.", "HSE06": 5.41, "HISS": 5.9, "r²SCAN": 5.58}, {"member": "5.4 Å into the amorphous SiO₂ from interface 1, relaxed Si₀.₅Ge₀.₅(001) under SiO₂ (at O153, which was bonded to two Si)", "HSE06": 5.54, "HISS": 5.97, "r²SCAN": 5.71}], "agreement": {"margin": 0.05, "all methods": {"on_each_member's_sign": {"agree": 6, "disagree": 0}, "on_each_pair's_order": {"agree": 11, "disagree": 0, "too_close_to_tell": 4}}, "HISS against HSE06": {"on_each_member's_sign": {"agree": 6, "disagree": 0}, "on_each_pair's_order": {"agree": 11, "disagree": 0, "too_close_to_tell": 4}, "mean_difference": 0.415, "mean_absolute_difference_as_percent_of_the_mean_size": 8.2, "mean_absolute_difference_in_changes_between_members_as_percent_of_their_mean_size": 11.6}, "r²SCAN against HSE06": {"on_each_member's_sign": {"agree": 6, "disagree": 0}, "on_each_pair's_order": {"agree": 11, "disagree": 0, "too_close_to_tell": 4}, "mean_difference": 0.167, "mean_absolute_difference_as_percent_of_the_mean_size": 3.3, "mean_absolute_difference_in_changes_between_members_as_percent_of_their_mean_size": 2.3}}}, {"quantity": "the level +2/+1, in eV over the valence edge of Si₀.₅Ge₀.₅", "methods_and_checks": ["Plane-wave PAW DFT, with waves that fade out about a cutoff of 510 eV and end at 561, the one k-point (¼, ¼, ¼) and 0.01 eV of Gaussian smearing. The meta-GGA r²SCAN and the screened hybrid HSE06 each relaxed all the atoms, at a fixed lattice. Each cell is a periodic stack of 200 to 350 atoms or so, and a charge's images are corrected for in a model of layered dielectrics. Each charge has the lowest form that a search found near that site with the charge kept at the defect. Where a level lies outside the stack's gap, one of its charges is only metastable, and may lie several eV over a form that gives its carrier to the bands. A layer's band edges are calculated apart, in the same functional on a k-mesh, and lined up by the potential at its inner atoms. They are the bulk material's, and lack a thin layer's confinement, though a monolayer's are those of the lone sheet. A crystal's have r²SCAN's shift from spin–orbit coupling, which nothing else has, and a glass's lie in the tails of its bands. Against 10 measured levels of dangling bonds at Si and SiC under SiO₂, HSE06 was 0.58 eV off on average (28% of the gap). That failed our check, as it did no better between like cases than predicting no change. On Si its +1/0 levels were on average 0.31 eV too low (28%), and its 0/−1 levels 0.13 eV too high (12%). On SiC those of a C adatom over a second-layer C, which may not be the measured centre, were 2.01 eV too high (62%). Against 46 measured levels of main-group defects in bulk crystals, placed in the middle of such stacks' channels, HSE06 gave a value for 43, and was 0.13 eV off on average (7% of the gap). That missed our marks, but beat predicting no change between like cases. Against 24 measured levels of transition metals placed likewise, HSE06 was 0.18 eV off on average (13% of the gap). That passed our check. Against 9 measured levels in insulators, which are less surely assigned, HSE06 gave a value for 7, and was 0.54 eV off on average (8% of the insulator's calculated gap), mostly too low. That missed our marks, but beat predicting no change between like cases. Against 36 measured valence offsets at insulators, HSE06 was 0.73 eV off on average (36% of their size), mostly too low. That missed our marks, but beat predicting no change between like cases. HSE06's isotropic hyperfine couplings were a median of 22% from 9 measured ones. That missed our marks, but beat predicting no change between like cases."], "members": [{"member": "1.6 Å into the amorphous SiO₂ from interface 1, relaxed Si₀.₅Ge₀.₅(001) under SiO₂ (at O179, which was bonded to two Si)", "note": "In HSE06 these two charges are never the lowest together.", "r²SCAN": -0.5}, {"member": "3.1 Å into the amorphous SiO₂ from interface 1, relaxed Si₀.₅Ge₀.₅(001) under SiO₂ (at O190, which was bonded to two Si)", "note": "In HSE06 these two charges are never the lowest together.", "HSE06": -0.76, "HISS": -0.63, "TASK": -1.09, "r²SCAN": -1.08}, {"member": "4.1 Å into the amorphous SiO₂ from interface 1, relaxed Si₀.₅Ge₀.₅(001) under SiO₂ (at O171, which was bonded to two Si)", "note": "In HSE06 these two charges are never the lowest together. A cell of twice the area moves HSE06's energy of charge +2 by +0.15 eV, so the values aren't converged to better than that.", "HSE06": -0.62, "HISS": -0.46, "TASK": -1.06, "r²SCAN": -0.93}]}, {"quantity": "the level +2/0, in eV over the valence edge of Si₀.₅Ge₀.₅", "methods_and_checks": ["Plane-wave PAW DFT, with waves that fade out about a cutoff of 510 eV and end at 561, the one k-point (¼, ¼, ¼) and 0.01 eV of Gaussian smearing. The meta-GGA r²SCAN and the screened hybrid HSE06 each relaxed all the atoms, at a fixed lattice. Each cell is a periodic stack of 200 to 350 atoms or so, and a charge's images are corrected for in a model of layered dielectrics. Each charge has the lowest form that a search found near that site with the charge kept at the defect. Where a level lies outside the stack's gap, one of its charges is only metastable, and may lie several eV over a form that gives its carrier to the bands. A layer's band edges are calculated apart, in the same functional on a k-mesh, and lined up by the potential at its inner atoms. They are the bulk material's, and lack a thin layer's confinement, though a monolayer's are those of the lone sheet. A crystal's have r²SCAN's shift from spin–orbit coupling, which nothing else has, and a glass's lie in the tails of its bands. Against 10 measured levels of dangling bonds at Si and SiC under SiO₂, HSE06 was 0.58 eV off on average (28% of the gap). That failed our check, as it did no better between like cases than predicting no change. On Si its +1/0 levels were on average 0.31 eV too low (28%), and its 0/−1 levels 0.13 eV too high (12%). On SiC those of a C adatom over a second-layer C, which may not be the measured centre, were 2.01 eV too high (62%). Against 46 measured levels of main-group defects in bulk crystals, placed in the middle of such stacks' channels, HSE06 gave a value for 43, and was 0.13 eV off on average (7% of the gap). That missed our marks, but beat predicting no change between like cases. Against 24 measured levels of transition metals placed likewise, HSE06 was 0.18 eV off on average (13% of the gap). That passed our check. Against 9 measured levels in insulators, which are less surely assigned, HSE06 gave a value for 7, and was 0.54 eV off on average (8% of the insulator's calculated gap), mostly too low. That missed our marks, but beat predicting no change between like cases. Against 36 measured valence offsets at insulators, HSE06 was 0.73 eV off on average (36% of their size), mostly too low. That missed our marks, but beat predicting no change between like cases. HSE06's isotropic hyperfine couplings were a median of 22% from 9 measured ones. That missed our marks, but beat predicting no change between like cases."], "members": [{"member": "1.6 Å into the amorphous SiO₂ from interface 1, relaxed Si₀.₅Ge₀.₅(001) under SiO₂ (at O179, which was bonded to two Si)", "HSE06": -1.13, "HISS": -1.03, "TASK": -1.51, "r²SCAN": -1.25}, {"member": "3.1 Å into the amorphous SiO₂ from interface 1, relaxed Si₀.₅Ge₀.₅(001) under SiO₂ (at O190, which was bonded to two Si)", "HSE06": -1.72, "HISS": -1.61, "TASK": -2.0, "r²SCAN": -1.97}, {"member": "4.1 Å into the amorphous SiO₂ from interface 1, relaxed Si₀.₅Ge₀.₅(001) under SiO₂ (at O171, which was bonded to two Si)", "note": "A cell of twice the area moves HSE06's energy of charge +2 by +0.15 eV, so the values aren't converged to better than that.", "HSE06": -1.73, "HISS": -1.57, "TASK": -2.17, "r²SCAN": -1.95}], "agreement": {"margin": 0.05, "HISS against HSE06": {"on_each_member's_sign": {"agree": 3, "disagree": 0}, "on_each_pair's_order": {"agree": 2, "disagree": 0, "too_close_to_tell": 1}, "mean_difference": 0.123, "mean_absolute_difference_as_percent_of_the_mean_size": 8.1, "mean_absolute_difference_in_changes_between_members_as_percent_of_their_mean_size": 10.0}, "TASK against HSE06": {"on_each_member's_sign": {"agree": 3, "disagree": 0}, "on_each_pair's_order": {"agree": 2, "disagree": 0, "too_close_to_tell": 1}, "mean_difference": -0.367, "mean_absolute_difference_as_percent_of_the_mean_size": 24.0, "mean_absolute_difference_in_changes_between_members_as_percent_of_their_mean_size": 26.7}, "r²SCAN against HSE06": {"on_each_member's_sign": {"agree": 3, "disagree": 0}, "on_each_pair's_order": {"agree": 2, "disagree": 0, "too_close_to_tell": 1}, "mean_difference": -0.197, "mean_absolute_difference_as_percent_of_the_mean_size": 12.9, "mean_absolute_difference_in_changes_between_members_as_percent_of_their_mean_size": 21.7}}}, {"quantity": "the level +1/0, in eV over the valence edge of Si₀.₅Ge₀.₅", "methods_and_checks": ["Plane-wave PAW DFT, with waves that fade out about a cutoff of 510 eV and end at 561, the one k-point (¼, ¼, ¼) and 0.01 eV of Gaussian smearing. The meta-GGA r²SCAN and the screened hybrid HSE06 each relaxed all the atoms, at a fixed lattice. Each cell is a periodic stack of 200 to 350 atoms or so, and a charge's images are corrected for in a model of layered dielectrics. Each charge has the lowest form that a search found near that site with the charge kept at the defect. Where a level lies outside the stack's gap, one of its charges is only metastable, and may lie several eV over a form that gives its carrier to the bands. A layer's band edges are calculated apart, in the same functional on a k-mesh, and lined up by the potential at its inner atoms. They are the bulk material's, and lack a thin layer's confinement, though a monolayer's are those of the lone sheet. A crystal's have r²SCAN's shift from spin–orbit coupling, which nothing else has, and a glass's lie in the tails of its bands. Against 10 measured levels of dangling bonds at Si and SiC under SiO₂, HSE06 was 0.58 eV off on average (28% of the gap). That failed our check, as it did no better between like cases than predicting no change. On Si its +1/0 levels were on average 0.31 eV too low (28%), and its 0/−1 levels 0.13 eV too high (12%). On SiC those of a C adatom over a second-layer C, which may not be the measured centre, were 2.01 eV too high (62%). Against 46 measured levels of main-group defects in bulk crystals, placed in the middle of such stacks' channels, HSE06 gave a value for 43, and was 0.13 eV off on average (7% of the gap). That missed our marks, but beat predicting no change between like cases. Against 24 measured levels of transition metals placed likewise, HSE06 was 0.18 eV off on average (13% of the gap). That passed our check. Against 9 measured levels in insulators, which are less surely assigned, HSE06 gave a value for 7, and was 0.54 eV off on average (8% of the insulator's calculated gap), mostly too low. That missed our marks, but beat predicting no change between like cases. Against 36 measured valence offsets at insulators, HSE06 was 0.73 eV off on average (36% of their size), mostly too low. That missed our marks, but beat predicting no change between like cases. HSE06's isotropic hyperfine couplings were a median of 22% from 9 measured ones. That missed our marks, but beat predicting no change between like cases."], "members": [{"member": "1.6 Å into the amorphous SiO₂ from interface 1, relaxed Si₀.₅Ge₀.₅(001) under SiO₂ (at O179, which was bonded to two Si)", "note": "In HSE06 these two charges are never the lowest together.", "HSE06": -1.89, "HISS": -1.75, "TASK": -2.38, "r²SCAN": -2.01}, {"member": "3.1 Å into the amorphous SiO₂ from interface 1, relaxed Si₀.₅Ge₀.₅(001) under SiO₂ (at O190, which was bonded to two Si)", "note": "In HSE06 these two charges are never the lowest together."}, {"member": "4.1 Å into the amorphous SiO₂ from interface 1, relaxed Si₀.₅Ge₀.₅(001) under SiO₂ (at O171, which was bonded to two Si)", "note": "In HSE06 these two charges are never the lowest together. A cell of twice the area moves HSE06's energy of charge +2 by +0.15 eV, so the values aren't converged to better than that.", "HISS": -2.67, "TASK": -3.27, "r²SCAN": -2.97}]}, {"quantity": "the formation energy of charge +2, in eV, with atoms exchanged with their elements and the Fermi level at the valence edge of Si₀.₅Ge₀.₅", "methods_and_checks": ["Plane-wave PAW DFT, with waves that fade out about a cutoff of 510 eV and end at 561, the one k-point (¼, ¼, ¼) and 0.01 eV of Gaussian smearing. The meta-GGA r²SCAN and the screened hybrid HSE06 each relaxed all the atoms, at a fixed lattice. Each cell is a periodic stack of 200 to 350 atoms or so, and a charge's images are corrected for in a model of layered dielectrics. Each charge has the lowest form that a search found near that site with the charge kept at the defect. Where a level lies outside the stack's gap, one of its charges is only metastable, and may lie several eV over a form that gives its carrier to the bands. A layer's band edges are calculated apart, in the same functional on a k-mesh, and lined up by the potential at its inner atoms. They are the bulk material's, and lack a thin layer's confinement, though a monolayer's are those of the lone sheet. A crystal's have r²SCAN's shift from spin–orbit coupling, which nothing else has, and a glass's lie in the tails of its bands. Against 10 measured levels of dangling bonds at Si and SiC under SiO₂, HSE06 was 0.58 eV off on average (28% of the gap). That failed our check, as it did no better between like cases than predicting no change. On Si its +1/0 levels were on average 0.31 eV too low (28%), and its 0/−1 levels 0.13 eV too high (12%). On SiC those of a C adatom over a second-layer C, which may not be the measured centre, were 2.01 eV too high (62%). Against 46 measured levels of main-group defects in bulk crystals, placed in the middle of such stacks' channels, HSE06 gave a value for 43, and was 0.13 eV off on average (7% of the gap). That missed our marks, but beat predicting no change between like cases. Against 24 measured levels of transition metals placed likewise, HSE06 was 0.18 eV off on average (13% of the gap). That passed our check. Against 9 measured levels in insulators, which are less surely assigned, HSE06 gave a value for 7, and was 0.54 eV off on average (8% of the insulator's calculated gap), mostly too low. That missed our marks, but beat predicting no change between like cases. Against 36 measured valence offsets at insulators, HSE06 was 0.73 eV off on average (36% of their size), mostly too low. That missed our marks, but beat predicting no change between like cases. HSE06's isotropic hyperfine couplings were a median of 22% from 9 measured ones. That missed our marks, but beat predicting no change between like cases."], "members": [{"member": "1.6 Å into the amorphous SiO₂ from interface 1, relaxed Si₀.₅Ge₀.₅(001) under SiO₂ (at O179, which was bonded to two Si)", "HSE06": 6.86, "HISS": 7.05, "r²SCAN": 7.29}, {"member": "3.1 Å into the amorphous SiO₂ from interface 1, relaxed Si₀.₅Ge₀.₅(001) under SiO₂ (at O190, which was bonded to two Si)", "HSE06": 9.02, "HISS": 9.25, "r²SCAN": 9.67}, {"member": "4.1 Å into the amorphous SiO₂ from interface 1, relaxed Si₀.₅Ge₀.₅(001) under SiO₂ (at O171, which was bonded to two Si)", "note": "A cell of twice the area moves HSE06's energy of charge +2 by +0.15 eV, so the values aren't converged to better than that.", "HSE06": 8.87, "HISS": 9.04, "r²SCAN": 9.48}], "agreement": {"margin": 0.05, "all methods": {"on_each_member's_sign": {"agree": 3, "disagree": 0}, "on_each_pair's_order": {"agree": 3, "disagree": 0}}, "HISS against HSE06": {"on_each_member's_sign": {"agree": 3, "disagree": 0}, "on_each_pair's_order": {"agree": 3, "disagree": 0}, "mean_difference": 0.197, "mean_absolute_difference_as_percent_of_the_mean_size": 2.4, "mean_absolute_difference_in_changes_between_members_as_percent_of_their_mean_size": 2.8}, "r²SCAN against HSE06": {"on_each_member's_sign": {"agree": 3, "disagree": 0}, "on_each_pair's_order": {"agree": 3, "disagree": 0}, "mean_difference": 0.563, "mean_absolute_difference_as_percent_of_the_mean_size": 6.8, "mean_absolute_difference_in_changes_between_members_as_percent_of_their_mean_size": 10.2}}}, {"quantity": "the formation energy of charge +1, in eV, with atoms exchanged with their elements and the Fermi level at the valence edge of Si₀.₅Ge₀.₅", "methods_and_checks": ["Plane-wave PAW DFT, with waves that fade out about a cutoff of 510 eV and end at 561, the one k-point (¼, ¼, ¼) and 0.01 eV of Gaussian smearing. The meta-GGA r²SCAN and the screened hybrid HSE06 each relaxed all the atoms, at a fixed lattice. Each cell is a periodic stack of 200 to 350 atoms or so, and a charge's images are corrected for in a model of layered dielectrics. Each charge has the lowest form that a search found near that site with the charge kept at the defect. Where a level lies outside the stack's gap, one of its charges is only metastable, and may lie several eV over a form that gives its carrier to the bands. A layer's band edges are calculated apart, in the same functional on a k-mesh, and lined up by the potential at its inner atoms. They are the bulk material's, and lack a thin layer's confinement, though a monolayer's are those of the lone sheet. A crystal's have r²SCAN's shift from spin–orbit coupling, which nothing else has, and a glass's lie in the tails of its bands. Against 10 measured levels of dangling bonds at Si and SiC under SiO₂, HSE06 was 0.58 eV off on average (28% of the gap). That failed our check, as it did no better between like cases than predicting no change. On Si its +1/0 levels were on average 0.31 eV too low (28%), and its 0/−1 levels 0.13 eV too high (12%). On SiC those of a C adatom over a second-layer C, which may not be the measured centre, were 2.01 eV too high (62%). Against 46 measured levels of main-group defects in bulk crystals, placed in the middle of such stacks' channels, HSE06 gave a value for 43, and was 0.13 eV off on average (7% of the gap). That missed our marks, but beat predicting no change between like cases. Against 24 measured levels of transition metals placed likewise, HSE06 was 0.18 eV off on average (13% of the gap). That passed our check. Against 9 measured levels in insulators, which are less surely assigned, HSE06 gave a value for 7, and was 0.54 eV off on average (8% of the insulator's calculated gap), mostly too low. That missed our marks, but beat predicting no change between like cases. Against 36 measured valence offsets at insulators, HSE06 was 0.73 eV off on average (36% of their size), mostly too low. That missed our marks, but beat predicting no change between like cases. HSE06's isotropic hyperfine couplings were a median of 22% from 9 measured ones. That missed our marks, but beat predicting no change between like cases."], "members": [{"member": "1.6 Å into the amorphous SiO₂ from interface 1, relaxed Si₀.₅Ge₀.₅(001) under SiO₂ (at O179, which was bonded to two Si)", "HSE06": 6.5, "HISS": 6.73, "r²SCAN": 6.79}, {"member": "3.1 Å into the amorphous SiO₂ from interface 1, relaxed Si₀.₅Ge₀.₅(001) under SiO₂ (at O190, which was bonded to two Si)", "HSE06": 8.26, "HISS": 8.62, "r²SCAN": 8.59}, {"member": "4.1 Å into the amorphous SiO₂ from interface 1, relaxed Si₀.₅Ge₀.₅(001) under SiO₂ (at O171, which was bonded to two Si)", "note": "A cell of twice the area moves HSE06's energy of charge +2 by +0.15 eV, so the values aren't converged to better than that.", "HSE06": 8.25, "HISS": 8.57, "r²SCAN": 8.55}], "agreement": {"margin": 0.05, "all methods": {"on_each_member's_sign": {"agree": 3, "disagree": 0}, "on_each_pair's_order": {"agree": 2, "disagree": 0, "too_close_to_tell": 1}}, "HISS against HSE06": {"on_each_member's_sign": {"agree": 3, "disagree": 0}, "on_each_pair's_order": {"agree": 2, "disagree": 0, "too_close_to_tell": 1}, "mean_difference": 0.303, "mean_absolute_difference_as_percent_of_the_mean_size": 4.0, "mean_absolute_difference_in_changes_between_members_as_percent_of_their_mean_size": 7.4}, "r²SCAN against HSE06": {"on_each_member's_sign": {"agree": 3, "disagree": 0}, "on_each_pair's_order": {"agree": 2, "disagree": 0, "too_close_to_tell": 1}, "mean_difference": 0.307, "mean_absolute_difference_as_percent_of_the_mean_size": 4.0, "mean_absolute_difference_in_changes_between_members_as_percent_of_their_mean_size": 2.3}}}]}